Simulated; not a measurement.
{"formula": "HfNiZn11", "space_group": "C2/m", "property": "orbital make-up of the electronic states", "method": {"name": "r²SCAN, with Löwdin's projections of the states", "program": "our DFT code", "known_error": "In our tests on 61 crystals, our DFT code and VASP agreed within 0.05 eV on a centre and 1 point on a share nine times in ten, but another choice of orbitals often changes a share by 10 to 60% of itself, and typically moves a centre by 0.1 eV, or by 0.3 for an early metal's d and 0.7 for a metal's p."}, "notes": ["Our DFT code projects the states on free atoms' orbitals, made orthogonal by Löwdin's method, and our own script averages over energy, so counts and shares are approximate.", "A shell's centre is the mean energy of the middle 80% of its filled states, over all its element's atoms, and its marks are the means around their 10% and 90% points. Its count includes its share of the bonds, so a formally empty shell has one too.", "In our tests against measurement (in arXiv:1505.05245 and arXiv:2007.11150), r²SCAN put the d states of Zn and Cd 1.6 to 3.2 eV too high.", "Energies are from the Fermi level, and states are counted down to −12 eV, or −17 for Hf 5d and Zn 3d. A shell may have gaps between its marks, so its centre is a mean and needn't be a level. Weight in a distant band can pull a mark far out, and the centre too.", "Densities of states are of both spins, and are converged to about 5%, except beside narrow peaks and in dips. Those at the Fermi level are averaged over about 0.1 eV, so beside a steep edge they take in its tail.", "These states are calculated without spin–orbit coupling, which would split Hf 5d."], "caution": "Some of these results are doubtful; see the notes after them.", "structure": {"cell": {"a": 4.979, "b": 12.18, "c": 6.526, "beta": 112.21}, "sites": [["Hf", "2a", 0, 0, 0], ["Ni", "2c", 0, 0, 0.5], ["Zn", "2d", 0, 0.5, 0.5], ["Zn", "4e", 0.25, 0.25, 0], ["Zn", "8j", 0.1124, 0.3955, 0.2145], ["Zn", "8j", 0.1626, 0.1708, 0.3549]], "relaxed_in": "r²SCAN", "starting_structure": "a calculated one from the Alexandria database"}, "values": {"filled_shells": {"Hf 5d": {"electrons_per_atom": 3.9, "centre_eV": -2.08, "lower_mark_eV": -6.6, "upper_mark_eV": -0.3}, "Ni 3d": {"electrons_per_atom": 9.1, "centre_eV": -1.83, "lower_mark_eV": -3.2, "upper_mark_eV": -0.8}, "Zn 3d": {"electrons_per_atom": 10.0, "centre_eV": -7.78, "lower_mark_eV": -8.6, "upper_mark_eV": -7.1}}, "states_at_the_fermi_level_per_eV_per_atom": 0.27, "mean_states_per_eV_per_atom_in_ranges_from_the_fermi_level": {"−1.5 to 0 eV": 0.48, "−0.3 to 0 eV": 0.36, "0 to 0.3 eV": 0.22, "0 to 1.5 eV": 0.22}, "shares_at_the_fermi_level_percent": {"Hf 5d": 27, "Ni 3d": 16, "Zn 3d": 2, "the rest": 54}, "states_at_the_fermi_level_per_eV_per_atom_of_its_element": {"Hf 5d": 0.96, "Ni 3d": 0.56, "Zn 3d": 0.008}}, "ground_state": {"method": "r²SCAN", "program": "our DFT code", "energy_above_hull_meV_per_atom": 13, "magnetic_order": "none"}, "notes_on_the_results": {"notes": ["Within 1.5 eV of the Fermi level the density of states, per eV and atom and averaged over about 0.1 eV, is highest (0.72) at −1.40 eV. It stays above half of that from −2.83 to −0.12 eV, which reaches beyond those 1.5 eV. Within 1.5 eV of the Fermi level it is lowest (0.13) at +1.40 eV.", "The rest of the states lies in shells that aren't named, such as most elements' outer s, or in no orbital, as between the atoms. At the Fermi level it is so large that the named shells are a poor description. Most metals' empty p shells aren't projected on, so their neighbours' counts and shares take in part of that weight."]}, "run_times": {"this_property": ["Our DFT code, r²SCAN single point with density of states (13 atoms, 384 k-points, 2,475-point k-mesh for the density of states): 73 s on 16 vCPUs (AMD EPYC)."]}}